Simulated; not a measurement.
{"formula": "Ni2InSn", "space_group": "Pmm2", "property": "optical response and colour of a metal", "method": {"name": "r²SCAN", "program": "dft", "known_error": "In our tests on 21 metals, its reflectance near 633 nm missed the measured one by 4 percentage points in the median, but by 19 to 28 in copper, TiN and AuAl₂, and in an earlier test by 38 in VN."}, "notes": ["The spectrum is that of independent particles, without local fields or spin–orbit coupling. The free electrons' damping isn't calculated, but taken as 0.1 eV. The transitions between bands are smeared by 0.1 eV, and their lifetimes, which would smooth peaks and dips, are left out.", "A reflectance is a flat surface's at normal incidence, and the colour is that of its mirror reflection in daylight. They and ε are means over polarisations. The film is free-standing and has that mean ε, and the sunlight is AM1.5G. The sphere is far smaller than the wavelength, and a value for a range is a mean over photon energy. The dip is the lowest clear local minimum from 390 to 750 nm, and its place is only rough.", "The lowest plasmon is taken as the first energy at which ε₁ rises through zero with an ε₂ under 2, or under 5 if that zero is sharp. The strongest peak of energy loss can lie far higher. Over 8 eV ε₁ often grazes zero, so the plasmon can be many eV wide, and another zero could have counted. Its energy hasn't been tested against measurement."], "values": {"unscreened_plasma_energy_of_free_electrons_eV": 4.53, "least_unscreened_plasma_energy_over_polarisations_eV": 3.14, "polarisation_of_plasmon_and_onset": "along a", "lowest_plasmon_eV": 13.11, "interband_onset_eV": null, "reflectance_percent": {"450 nm": 39, "550 nm": 45, "633 nm": 61, "650 nm": 63}, "permittivity_at_633_nm": {"ε1": -6.2, "ε2": 11}, "dip_in_reflectance": {"wavelength_nm": 430, "reflectance_percent": 37}, "interband_ε2": {"0.5 eV": 42, "0.75 eV": 35, "1 eV": 30, "1.25 eV": 33, "1.5 eV": 24, "2 eV": 11, "3 eV": 12, "5 eV": 8.2}, "plasmonic_quality_−ε1/ε2_at_633_nm": 0.54, "colour_CIELAB": {"L*": 75, "a*": 7, "b*": 10, "C*": 12}, "sunlight_absorbed_by_an_opaque_piece_percent": 40, "daylight_through_a_10_nm_film_percent": 40, "width_of_hyperbolic_range_eV": 0.0, "absorption_of_a_small_sphere_in_water_um2_per_um3": {"400 to 700 nm": 20, "700 to 1350 nm": 4.1}, "mean_interband_ε2_from_800_to_2500_nm": 32}, "structure": {"cell": {"a": 4.368, "b": 5.189, "c": 8.99}, "sites": [["Ni", "1a", 0, 0, 0], ["Ni", "1b", 0, 0.5, 0.4988], ["Ni", "2g", 0, 0.2502, 0.7494], ["Ni", "2g", 0, 0.2514, 0.2511], ["In", "1c", 0.5, 0, 0.1646], ["In", "1c", 0.5, 0, 0.8328], ["In", "1d", 0.5, 0.5, 0.6684], ["Sn", "1a", 0, 0, 0.502], ["Sn", "1b", 0, 0.5, 0.9981], ["Sn", "1d", 0.5, 0.5, 0.3338]], "relaxed_in": "r²SCAN", "starting_structure": "a calculated one from the Materials Project"}, "ground_state": {"method": "r²SCAN", "program": "dft", "energy_above_hull_meV_per_atom": 30, "magnetic_order": "none"}, "notes_on_the_results": {"notes": ["The free electrons' plasma energy is 4.53 eV (6.4 along a, 3.2 along b and 3.1 along c). The plasmon is given for light polarised along a, where the crystal conducts best. That polarisation's ε₁ first rises through zero at 2.83 eV, but with an ε₂ of 5.9 that is too damped to count as a plasmon. The lowest zero that is sharp, or has little loss, is the plasmon at 13.11 eV.", "Up to 8 eV, the mean ε₂ of the transitions between bands has a local peak of 16 at 3.4 eV. For light polarised along a, the ε₂ of the transitions between bands is already over 1 at 0.3 eV, the lowest energy that is looked at, so no onset is given. A clear window, in which it stays under 1 just above the plasmon, is looked for only where the plasmon lies under 5 eV.", "At 633 nm, by axis, ε is −9.8 + 6.8i along a, −4.4 + 14i along b and −4.4 + 14i along c. Depending on the polarisation, it reflects 72% along a, 55% along b and 55% along c, a contrast of 17 points.", "Between 0.5 and 5 eV, a small sphere of it in water absorbs with its most prominent peak at 2.65 eV, where its cross-section for each volume is 26 μm² per μm³ and ε is −2.8 + 6.0i for the polarisation that absorbs most. By 5 eV that cross-section has risen further, to 64. The sphere's plasmon needs ε₁ near −3.5 and a small ε₂.", "From 0.63 eV to 1.28 eV, ε₁ is negative for one polarisation and positive for another, and that is the widest of several such stretches. But to count as hyperbolic it has to be larger in size than ε₂ in both, and no such range is 0.05 eV wide. Within that stretch it comes nearest at 1.04 eV, where ε is −47 + 26i along a, 11 + 36i along b and 15 + 35i along c.", "The remaining notes are on the crystal's structure and ground state.", "The crystal lies 30 meV per atom above another structure of this formula, one from our own calculations in space group Pmm2 too but with its atoms arranged differently."]}, "run_times": {"this_property": ["r²SCAN single point with independent-particle optics (12 atoms, 280 k-points, 140-point k-mesh for the optics, 188 bands, k·p interpolation between the k-points): 3.9 min on 4 vCPUs (AMD EPYC)."]}}